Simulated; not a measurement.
{"material": "amorphous SiO₂/largely crystalline HfO₂ with an oxide layer of 50% Ca and 50% Sc", "family": "dipole layers between amorphous silica and largely crystalline hafnia", "design": {"dopant": "Sc", "codopant": "Ca", "share": 50}, "added_cations_1e14_per_cm2": {"Ca": 3.63, "Sc": 3.63}, "method": "Learned potentials made this structure. NEP89 quenched the two films, and PET-MAD relaxed them, and then, with every mass set to 25 u, melted the middle of the stack at 5000 K, held it at 3200 K for 4.5 ps, cooled it to 1400 K in 9 ps and then to 100 K, and relaxed it. r²SCAN at 500 eV (PAW, Γ point, dipole correction) then relaxed it for up to 12 steps, towards 0.12 eV/Å. Atoms tagged 0 stayed where the potentials put them, and those tagged 2 moved as one body. The undoped stacks' and crystalline oxides' values were calculated beforehand in the DFT code, with the same PAW files. A threshold shift is the vacuum step of a blank, which is the same stack with a layer of HfO₂, less this stack's.", "check_against_measurements": "This method missed its check: for six elements, differences between mean shifts were 0.32 V off, where 0.25 was allowed and predicting no change gives 0.44. That supports a large change's direction, and not its size. The other quantities are unchecked. No measured shift was compared for Ca. Measured with Sc alone, in other stacks: −0.05 V for a whole film of its oxide, with fixed charge taken out (Adachi et al., ECS Transactions 11(4), 157, 2007).", "limits": "There is no silicon channel, gate metal or fixed charge, and the layer was put at the interface by hand. The potentials have no explicit long-range electrostatics. PET-MAD's energies favour large dipoles more than r²SCAN's do, so it probably exaggerates differences between layers. The slab's free faces can set its gap. The melt's height is fixed by an assumed volume for each oxide, which the added thickness mostly repeats.", "note": "This is one small glass. Its step scatters from glass to glass by 0.6 to 1.2 V, depending on the layer, so only the mean of many is a prediction. A state's shares are as the DFT code divides it among the atoms, and another division would give other shares.", "zero_of_the_shifts": "The blank only adds HfO₂ to HfO₂, which should shift nothing, yet its vacuum step lies 0.26 ± 0.05 V from that of the stack with no layer, for an unknown cause. So the zero of these shifts is unsure by about that much, and those from the blank were mostly more negative than the measured ones.", "threshold_shift_of_all_cells_V": {"mean": -0.496, "standard_error": 0.076, "cells": 128, "mean_from_the_stack_with_no_layer": -0.231}, "r2SCAN": {"vacuum_step_hafnia_less_silica_eV": -1.767, "slab_gap_eV": 3.852, "highest_filled_state_shares": {"O": 0.94, "Si": 0.05, "Hf": 0.0, "Sc": 0.0, "Ca": 0.01}, "lowest_empty_state_shares": {"O": 0.4, "Si": 0.0, "Hf": 0.59, "Sc": 0.0, "Ca": 0.0}, "threshold_shift_V": -0.058, "largest_force_left_eV_per_angstrom": 0.075, "dopants": {"Ca": {"effective_coordination_number": 4.16, "oxygen_bond_angstrom": 2.299, "share_of_its_oxygens_on_Si": 0.69, "share_of_its_oxygens_on_Hf": 0.44}, "Sc": {"effective_coordination_number": 5.58, "oxygen_bond_angstrom": 2.125, "share_of_its_oxygens_on_Si": 0.43, "share_of_its_oxygens_on_Hf": 0.81}}, "Si_O_Si_bridges": 39, "oxygens_on_one_Si": 18, "O_O_bonds": 0}, "structure_from_the_learned_potentials": {"cell_angstrom": [10.5, 10.5, 29.0], "elements": "O Si O O O O O O Si Si O O O Si O O O Si O O Si O O O Si Si O Si Si Si Si O O O O O O Si Si O Si O Si O O O O O Si Si O O O Si O O O Si O O Si O Si O O Si Si O O O O O Hf O O O Hf O O O O O O O O O Hf O Hf O O O O O O O Hf O O O O O Hf O Hf O O O Hf O Hf Hf Hf O O O Hf O Hf Hf O O O Hf Hf O Hf O Hf O O Hf O O O Hf O Hf Hf Hf O Hf O O Sc O Ca O Sc O O Ca O Ca Sc O O O Ca Sc O O", "tags": "110000110001111101010001101100011000100010010101110001001001010101101000212111222211222212122122111221111212222212121111211221222122111112122111111111111111111111", "positions_angstrom": [[8.262, 2.474, 11.68], [0.787, 1.216, 9.531], [7.84, 9.416, 5.876], [8.157, 5.403, 7.665], [1.144, 0.239, 6.122], [3.814, 4.537, 5.863], [6.196, 8.292, 12.373], [6.705, 1.008, 10.049], [5.002, 1.686, 6.398], [2.759, 5.348, 6.826], [5.724, 2.92, 5.652], [4.73, 10.429, 14.977], [4.253, 0.15, 9.723], [3.16, 10.151, 10.826], [5.463, 4.639, 14.536], [7.084, 0.442, 18.923], [7.448, 3.324, 9.174], [9.655, 6.661, 10.775], [1.737, 1.59, 8.245], [3.458, 0.117, 12.391], [8.158, 5.497, 6.037], [0.932, 2.723, 5.924], [3.029, 6.828, 6.244], [9.239, 5.234, 9.948], [7.719, 7.942, 12.767], [9.995, 9.21, 8.928], [9.889, 8.169, 10.188], [8.224, 2.355, 13.326], [6.322, 9.556, 6.442], [4.019, 7.942, 6.86], [8.679, 4.283, 8.715], [4.904, 5.803, 10.279], [7.609, 7.044, 14.119], [1.177, 5.092, 6.724], [6.14, 9.698, 8.06], [0.122, 8.522, 5.88], [8.905, 1.035, 13.898], [4.744, 5.787, 8.722], [5.435, 4.437, 6.107], [9.903, 0.354, 8.978], [6.128, 3.288, 15.097], [5.652, 0.36, 5.781], [0.051, 3.935, 6.502], [6.956, 0.837, 16.43], [9.838, 3.474, 7.897], [5.822, 3.316, 11.263], [8.956, 8.503, 7.916], [1.68, 0.125, 10.397], [9.497, 10.054, 14.161], [6.983, 2.542, 10.562], [4.578, 7.365, 8.296], [5.369, 8.294, 6.028], [9.338, 4.465, 5.548], [6.728, 7.207, 15.457], [8.583, 6.984, 5.637], [2.973, 9.179, 6.769], [0.473, 2.465, 10.434], [1.333, 9.26, 6.726], [5.412, 1.902, 7.943], [9.129, 3.629, 13.836], [9.041, 8.372, 6.294], [3.288, 8.543, 11.072], [1.845, 1.586, 6.625], [8.306, 6.816, 11.709], [5.596, 4.886, 7.669], [5.348, 0.845, 16.159], [5.624, 0.545, 8.941], [3.397, 1.702, 6.215], [8.782, 9.125, 12.998], [3.217, 5.222, 8.408], [0.969, 8.95, 8.283], [6.674, 5.241, 5.408], [6.451, 7.71, 23.166], [2.663, 3.934, 14.768], [10.407, 5.972, 23.539], [1.072, 5.708, 19.068], [9.347, 4.473, 15.751], [9.056, 2.415, 19.878], [2.349, 9.468, 23.586], [5.154, 9.459, 23.535], [2.667, 4.212, 21.762], [10.448, 4.224, 21.576], [4.38, 9.463, 19.944], [6.095, 2.807, 18.682], [2.35, 5.962, 23.58], [7.923, 0.714, 21.775], [6.449, 0.711, 23.162], [7.595, 9.464, 23.592], [10.436, 4.144, 19.355], [10.454, 0.715, 21.579], [7.34, 6.056, 16.413], [10.399, 2.475, 23.53], [2.673, 0.713, 21.771], [2.946, 8.739, 14.561], [5.204, 7.705, 21.577], [7.926, 7.718, 21.781], [7.912, 6.255, 18.347], [1.065, 2.491, 19.031], [9.363, 7.678, 17.791], [5.197, 4.21, 21.57], [2.343, 2.467, 23.581], [0.614, 10.127, 13.919], [2.306, 3.082, 16.471], [4.593, 0.26, 17.49], [2.517, 0.116, 14.202], [10.456, 7.729, 21.586], [3.671, 6.375, 12.82], [7.92, 4.219, 21.769], [3.788, 5.962, 22.053], [7.59, 2.464, 23.581], [9.038, 5.968, 22.065], [1.2, 4.216, 23.159], [4.751, 4.17, 19.341], [5.203, 0.706, 21.574], [2.581, 6.546, 16.058], [5.152, 5.955, 23.531], [0.077, 7.671, 19.38], [9.764, 9.501, 19.866], [5.288, 7.631, 19.498], [7.783, 2.186, 17.856], [5.148, 2.463, 23.528], [9.361, 0.837, 17.717], [6.23, 5.643, 19.216], [1.205, 7.718, 23.169], [1.2, 0.716, 23.164], [3.843, 6.034, 19.918], [3.789, 9.463, 22.058], [7.595, 5.961, 23.59], [9.033, 2.468, 22.056], [4.343, 7.612, 17.791], [10.405, 9.476, 23.55], [3.784, 2.464, 22.051], [4.958, 2.419, 15.858], [3.974, 2.378, 19.973], [1.554, 8.136, 18.203], [5.199, 0.763, 19.404], [8.884, 4.291, 17.969], [6.445, 4.212, 23.157], [10.342, 0.94, 19.412], [9.042, 9.468, 22.07], [2.674, 7.715, 21.774], [3.638, 5.639, 14.667], [10.124, 6.085, 15.311], [9.202, 6.005, 19.957], [8.038, 9.566, 17.405], [7.075, 8.094, 18.811], [10.324, 3.92, 11.791], [7.411, 3.405, 16.108], [2.705, 6.406, 18.05], [5.14, 7.169, 14.968], [0.43, 3.566, 16.521], [2.662, 6.446, 10.726], [2.302, 1.233, 15.807], [5.911, 5.274, 12.125], [4.281, 8.359, 12.855], [6.69, 2.462, 13.816], [3.466, 4.301, 17.762], [9.259, 9.446, 15.631], [0.536, 7.914, 15.996], [4.354, 8.682, 16.139], [6.602, 8.636, 16.212], [0.508, 6.119, 11.445]]}, "structure_after_r2SCAN": {"cell_angstrom": [10.5, 10.5, 29.0], "elements": "O Si O O O O O O Si Si O O O Si O O O Si O O Si O O O Si Si O Si Si Si Si O O O O O O Si Si O Si O Si O O O O O Si Si O O O Si O O O Si O O Si O Si O O Si Si O O O O O Hf O O O Hf O O O O O O O O O Hf O Hf O O O O O O O Hf O O O O O Hf O Hf O O O Hf O Hf Hf Hf O O O Hf O Hf Hf O O O Hf Hf O Hf O Hf O O Hf O O O Hf O Hf Hf Hf O Hf O O Sc O Ca O Sc O O Ca O Ca Sc O O O Ca Sc O O", "tags": "110000110001111101010001101100011000100010010101110001001001010101101000212111222211222212122122111221111212222212121111211221222122111112122111111111111111111111", "positions_angstrom": [[8.275, 2.387, 11.62], [0.782, 1.212, 9.525], [7.84, 9.416, 5.876], [8.157, 5.403, 7.665], [1.144, 0.239, 6.122], [3.814, 4.537, 5.863], [6.128, 8.234, 12.277], [6.677, 0.994, 10.041], [5.002, 1.686, 6.398], [2.759, 5.348, 6.826], [5.724, 2.92, 5.652], [4.707, 10.317, 14.816], [4.229, 0.128, 9.689], [3.137, 10.1, 10.772], [5.42, 4.525, 14.423], [7.018, 0.287, 18.794], [7.448, 3.324, 9.174], [9.649, 6.654, 10.76], [1.737, 1.59, 8.245], [3.434, 0.017, 12.349], [8.158, 5.497, 6.037], [0.932, 2.723, 5.924], [3.029, 6.828, 6.244], [9.269, 5.222, 9.932], [7.644, 7.895, 12.682], [9.995, 9.21, 8.928], [9.9, 8.162, 10.183], [8.199, 2.252, 13.254], [6.322, 9.556, 6.442], [4.019, 7.942, 6.86], [8.679, 4.283, 8.715], [4.895, 5.792, 10.274], [7.512, 6.95, 14.0], [1.177, 5.092, 6.724], [6.14, 9.698, 8.06], [0.122, 8.522, 5.88], [8.917, 0.966, 13.857], [4.744, 5.787, 8.722], [5.435, 4.437, 6.107], [9.903, 0.354, 8.978], [6.077, 3.169, 14.98], [5.652, 0.36, 5.781], [0.051, 3.935, 6.502], [6.915, 0.721, 16.3], [9.838, 3.474, 7.897], [5.854, 3.32, 11.27], [8.956, 8.503, 7.916], [1.662, 0.104, 10.378], [9.452, 9.96, 14.089], [6.981, 2.521, 10.542], [4.578, 7.365, 8.296], [5.369, 8.294, 6.028], [9.338, 4.465, 5.548], [6.652, 7.096, 15.354], [8.583, 6.984, 5.637], [2.973, 9.179, 6.769], [0.477, 2.458, 10.433], [1.333, 9.26, 6.726], [5.412, 1.902, 7.943], [9.068, 3.546, 13.763], [9.041, 8.372, 6.294], [3.258, 8.49, 10.992], [1.845, 1.586, 6.625], [8.256, 6.791, 11.622], [5.596, 4.886, 7.669], [5.321, 0.719, 16.007], [5.606, 0.537, 8.927], [3.397, 1.702, 6.215], [8.694, 9.081, 12.923], [3.217, 5.222, 8.408], [0.969, 8.95, 8.283], [6.674, 5.241, 5.408], [6.371, 7.544, 23.021], [2.642, 3.787, 14.556], [10.327, 5.805, 23.395], [0.996, 5.559, 18.952], [9.29, 4.365, 15.662], [8.982, 2.264, 19.742], [2.269, 9.301, 23.442], [5.074, 9.293, 23.391], [2.588, 4.046, 21.618], [10.368, 4.057, 21.431], [4.3, 9.304, 19.796], [6.02, 2.638, 18.556], [2.27, 5.795, 23.436], [7.843, 0.547, 21.63], [6.369, 0.544, 23.018], [7.515, 9.298, 23.448], [10.372, 3.985, 19.226], [10.374, 0.548, 21.434], [7.255, 5.93, 16.292], [10.319, 2.308, 23.385], [2.593, 0.546, 21.627], [2.878, 8.649, 14.543], [5.124, 7.538, 21.433], [7.846, 7.551, 21.637], [7.823, 6.104, 18.228], [0.986, 2.338, 18.943], [9.283, 7.514, 17.655], [5.117, 4.043, 21.425], [2.263, 2.3, 23.437], [0.563, 9.993, 13.816], [2.287, 2.99, 16.283], [4.575, 0.078, 17.327], [2.449, 0.012, 14.134], [10.376, 7.562, 21.442], [3.609, 6.333, 12.741], [7.84, 4.052, 21.625], [3.708, 5.795, 21.908], [7.51, 2.297, 23.436], [8.958, 5.801, 21.921], [1.12, 4.05, 23.014], [4.677, 4.0, 19.205], [5.123, 0.54, 21.43], [2.449, 6.321, 15.923], [5.072, 5.789, 23.387], [-0.006, 7.513, 19.237], [9.652, 9.339, 19.712], [5.194, 7.461, 19.357], [7.719, 2.051, 17.733], [5.068, 2.296, 23.384], [9.299, 0.706, 17.588], [6.145, 5.478, 19.08], [1.126, 7.551, 23.025], [1.12, 0.55, 23.019], [3.756, 5.867, 19.775], [3.709, 9.296, 21.913], [7.515, 5.794, 23.446], [8.953, 2.301, 21.911], [4.249, 7.457, 17.651], [10.325, 9.309, 23.406], [3.704, 2.297, 21.907], [4.9, 2.294, 15.736], [3.894, 2.208, 19.827], [1.476, 7.988, 18.076], [5.132, 0.603, 19.265], [8.825, 4.148, 17.838], [6.366, 4.045, 23.013], [10.275, 0.787, 19.278], [8.962, 9.301, 21.925], [2.594, 7.549, 21.63], [3.586, 5.526, 14.536], [10.012, 5.976, 15.162], [9.119, 5.846, 19.82], [8.002, 9.414, 17.326], [6.986, 7.931, 18.692], [10.313, 3.908, 11.792], [7.344, 3.293, 16.004], [2.617, 6.242, 17.91], [5.058, 7.062, 14.892], [0.424, 3.509, 16.408], [2.618, 6.402, 10.678], [2.244, 1.103, 15.745], [5.929, 5.286, 12.092], [4.226, 8.322, 12.801], [6.659, 2.312, 13.732], [3.42, 4.15, 17.61], [9.215, 9.323, 15.543], [0.488, 7.769, 15.844], [4.325, 8.624, 16.072], [6.55, 8.523, 16.114], [0.479, 6.12, 11.48]]}, "run_times": ["melt and quench of 2 cells with the learned potential PET-MAD, 64 runs (162 atoms): 2,606 to 8,072 s each on 4 vCPUs (AMD EPYC, Intel Xeon).", "r²SCAN relaxation, 128 runs (162 atoms): 84 to 991 s each on 16 vCPUs (AMD EPYC, Intel Xeon).", "HSE06 single point, 4 runs (162 atoms): 425 to 813 s each on 16 vCPUs (AMD EPYC, Intel Xeon)."]}